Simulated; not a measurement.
{"formula": "AuRhS2", "space_group": "R-3m", "property": "band gap", "method": {"name": "HSE06, without phonons or spin–orbit coupling, but for the values that name the coupling", "program": "dft"}, "notes": ["HSE06's band edges were sought on its k-mesh, at points where the ground state's bands lie at or near their edges, and where its own levels pointed to a narrower gap. So a place that symmetry doesn't fix is usually taken from those bands, and is only rough.", "The change that spin–orbit coupling makes to the gap is from HSE06 made self-consistent with it.", "Coordinates of k are in the reciprocal axes of the conventional cell."], "structure": {"cell": {"a": 3.548, "c": 20.897}, "sites": [["Au", "3a", 0, 0, 0], ["Rh", "3b", 0, 0, 0.5], ["S", "6c", 0, 0, 0.1099]], "relaxed_in": "r²SCAN", "starting_structure": "a calculated one from the Open Quantum Materials Database"}, "values": {"band_gap_eV": 1.61, "gap_type": "indirect", "valence_top_at": "near k = (0.12, 0, 1.25)", "conduction_bottom_at": "near k = (0, 0.32, 0.87)", "least_direct_gap_eV": 2.34, "least_direct_gap_at": "near k = (0, 0.28, 0.93)", "band_gap_with_spin_orbit_eV": 1.53, "least_direct_gap_with_spin_orbit_eV": 2.31}, "ground_state": {"method": "r²SCAN", "program": "dft", "energy_above_hull_meV_per_atom": 0, "band_gap_eV": 0.92, "band_gap_with_spin_orbit_eV": 0.89, "magnetic_order": "none"}, "notes_on_the_results": {"notes": ["The remaining notes are on the crystal's structure and ground state.", "The crystal's relaxation began in space group P2_1/m with 8 atoms in the primitive cell, and ended within 0.03 Å of the higher symmetry of space group R-3m."], "on_the_method": {"known_error": "In our tests on 13 compounds of Ru, Rh or Os without moments, to which it gave under 2.3 eV, HSE06's gap was always wider than the measured one, by 0.35 eV on average."}}, "run_times": {"this_property": ["HSE06 single point with band energies, 2 runs (4 atoms, bands at 4 k-points): 7 s (50 k-points) and 17 s (256 k-points) on 16 vCPUs (AMD EPYC).", "HSE06+SOC single point with band energies (4 atoms, 50 k-points, bands at 4 k-points): 21 s on 16 vCPUs (AMD EPYC).", "Together these used 12 vCPU-minutes."]}}